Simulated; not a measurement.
{"formula": "C17H17NO3", "space_group": "P2_1/m", "property": "relaxed structure and formation energy", "method": {"name": "r²SCAN+rVV10", "program": "dft", "known_error": "On molecular and organic crystals with hydrogen in our tests, none with a Hubbard U, it put 14 formation energies 0.1 eV per atom below their measured enthalpies, and made volumes 5% too small, on average. Its competing phases and elements may have used any of our builds. Put on one zero, their energies agreed within 0.13 meV per atom in nine of ten, but about one magnetic run in fifty ended in another state."}, "notes": ["The hull is built from a list of measured and predicted phases of these elements, in the same method. Most of those were relaxed by a learned potential and then loosely by DFT, which in a few left the potential's cell as it was.", "The formation energy leaves out zero-point energy, which matters with so much hydrogen.", "The cohesive energy is relative to free atoms, and not to free molecules.", "An organic compound can lie far above the hull and still keep, since its bonds change only over high barriers.", "The groups are judged by their atoms' distances, and leave out bonds to metals.", "A label such as C1 counts that element's sites, in the structure's order.", "The formation energy is relative to graphite, H₂ molecules, O₂ molecules and N₂ molecules.", "Our list of phases has no other structure of this formula, so none was compared.", "In a crystal of molecules, the gap in r²SCAN+rVV10 was typically 35 to 45% narrower than by G₀W₀ in our tests."], "structure": {"cell": {"a": 8.825, "b": 6.866, "c": 11.621, "beta": 110.54}, "sites": [["C", "2e", 0.0112, 0.25, 0.0801], ["C", "2e", 0.0324, 0.25, 0.8701], ["C", "2e", 0.3982, 0.25, 0.4632], ["C", "2e", 0.419, 0.25, 0.3493], ["C", "2e", 0.4339, 0.25, 0.1079], ["C", "2e", 0.5345, 0.25, 0.5696], ["C", "2e", 0.5718, 0.25, 0.3391], ["C", "2e", 0.5949, 0.25, 0.2149], ["C", "2e", 0.6898, 0.25, 0.5608], ["C", "2e", 0.705, 0.25, 0.7591], ["C", "2e", 0.7084, 0.25, 0.4471], ["C", "2e", 0.766, 0.25, 0.8861], ["C", "2e", 0.8012, 0.25, 0.686], ["C", "2e", 0.9343, 0.25, 0.9429], ["C", "2e", 0.969, 0.25, 0.7429], ["C", "4f", 0.3097, 0.5675, 0.7949], ["H", "2e", 0.0473, 0.25, 0.689], ["H", "2e", 0.1625, 0.25, 0.9159], ["H", "2e", 0.31, 0.25, 0.269], ["H", "2e", 0.4566, 0.25, 0.0213], ["H", "2e", 0.6866, 0.25, 0.9392], ["H", "2e", 0.8293, 0.25, 0.4427], ["H", "2e", 0.9222, 0.25, 0.1253], ["H", "4f", 0.0876, 0.1218, 0.112], ["H", "4f", 0.188, 0.5677, 0.726], ["H", "4f", 0.2976, 0.5626, 0.8854], ["H", "4f", 0.3617, 0.1209, 0.1087], ["H", "4f", 0.3708, 0.0649, 0.7827], ["O", "2e", 0.1209, 0.25, 0.3683], ["O", "2e", 0.2204, 0.25, 0.5674], ["O", "2e", 0.5423, 0.25, 0.6885], ["N", "2e", 0.2354, 0.25, 0.4662]], "relaxed_in": "r²SCAN+rVV10", "before_relaxation": {"source": "a measured one from the Crystallography Open Database", "space_group": "P2_1", "cell": {"a": 8.871, "b": 7.097, "c": 12.052, "beta": 110.09}, "sites": [["C", "2a", 0.006, 0, 0.3427], ["C", "2a", 0.0202, 0.5018, 0.4557], ["C", "2a", 0.0541, 0.5011, 0.7787], ["C", "2a", 0.0923, 0.505, 0.588], ["C", "2a", 0.2195, 0.5017, 0.8347], ["C", "2a", 0.2579, 0.4997, 0.6437], ["C", "2a", 0.3075, 0.5043, 0.0646], ["C", "2a", 0.3162, 0.5034, 0.7649], ["C", "2a", 0.3174, 0.3258, 0.2953], ["C", "2a", 0.3191, 0.6791, 0.2967], ["C", "2a", 0.3279, 0.5026, 0.9558], ["C", "2a", 0.385, 0.0049, 0.949], ["C", "2a", 0.4074, 0.0016, 0.8405], ["C", "2a", 0.4136, 0.5045, 0.2883], ["C", "2a", 0.4291, 0.0002, 0.6078], ["C", "2a", 0.4404, 0.5068, 0.169], ["C", "2a", 0.4831, 0.5018, 0.9486], ["H", "2a", 0.0027, 0.1284, 0.5734], ["H", "2a", 0.0144, 0.0015, 0.1776], ["H", "2a", 0.0774, 0.9299, 0.5678], ["H", "2a", 0.0945, 0.4451, 0.4236], ["H", "2a", 0.1167, 0.9958, 0.3805], ["H", "2a", 0.2045, 0.5039, 0.0682], ["H", "2a", 0.2136, 0.6727, 0.2383], ["H", "2a", 0.2156, 0.3275, 0.2322], ["H", "2a", 0.3005, 0.3231, 0.3698], ["H", "2a", 0.3107, 0.6857, 0.374], ["H", "2a", 0.3179, 0.9958, 0.7719], ["H", "2a", 0.3267, 0.4938, 0.6004], ["H", "2a", 0.3666, 0.8937, 0.6154], ["H", "2a", 0.3702, 0.114, 0.6071], ["H", "2a", 0.3733, 0.7893, 0.2834], ["H", "2a", 0.3765, 0.2158, 0.2881], ["H", "2a", 0.4512, 0.9903, 0.5354], ["O", "2a", 0.111, 0.0124, 0.859], ["O", "2a", 0.2036, 0.0113, 0.0465], ["O", "2a", 0.4781, 0.5013, 0.8338], ["N", "2a", 0.2216, 0.0039, 0.9516]]}}, "values": {"formation_energy_eV_per_atom": -0.121, "energy_above_hull_meV_per_atom": 240, "cohesive_energy_eV_per_atom": 4.97, "band_gap_eV": 2.16, "gap_is_direct": true, "least_direct_gap_eV": 2.16, "density_g_per_cm3": 1.43, "volume_Å3_per_atom": 8.68, "magnetic_order": "none", "covalent_groups_of_non_metals_per_formula_unit": {"C17H17NO3": 1}, "dimensions_of_bonding": 0, "is_polar": false, "nearest_neighbours_Å": {"C–H": 1.08, "O–N": 1.23, "C–O": 1.36, "C–C": 1.38}, "neighbours": {"C1, C5 and C16": "3 H at 1.09 Å and 1 C at 1.50 to 1.54 Å", "C2, C4, C11, C12 and C15": "1 H at 1.08 to 1.09 Å and 2 C at 1.38 to 1.41 Å (C–C–C 117 to 123°)", "C3": "2 C at 1.39 and 1.40 Å and 1 N at 1.45 Å", "C6 and C10": "1 O at 1.36 to 1.38 Å and 2 C at 1.38 to 1.41 Å", "C7 and C14": "3 C at 1.39 to 1.53 Å", "C8": "4 C (2 at 1.53 and 2 at 1.54 Å)", "C9 and C13": "3 C at 1.39 to 1.44 Å", "H1, H2, H3, H4, H5, H6, H7, H8, H9, H10, H11 and H12": "1 C at 1.08 to 1.09 Å", "O1 and O2": "1 N at 1.23 Å", "O3": "2 C at 1.36 and 1.38 Å (106° apart)", "N": "2 O at 1.23 Å (124° apart) and 1 C at 1.45 Å"}, "lowest_mixture_of_other_formulas": [{"formula": "C", "share_of_atoms": 0.395}, {"formula": "CH4", "space_group": "I-43m", "share_of_atoms": 0.263, "formation_energy_eV_per_atom": -0.258, "structure_is_from": "the Materials Project"}, {"formula": "NH3·H2O", "space_group": "Pbca", "share_of_atoms": 0.184, "formation_energy_eV_per_atom": -0.675}, {"formula": "H2O", "space_group": "R-3", "share_of_atoms": 0.158, "formation_energy_eV_per_atom": -1.067, "structure_is_from": "the Materials Project"}], "energy_above_that_mixture_meV_per_atom": 240}, "measured": ["The calculation began from the structure of COD 7235925 (Kumar et al., RSC Advances, 2015, doi:10.1039/C5RA07328F)."], "notes_on_the_results": {"notes": ["DFT reaches this structure both by itself and after a learned potential has taken the relaxation's first steps. No distortion of lower symmetry was looked for, except any that an order of spins or orbitals brings, so the crystal may be unstable against one.", "Its volume ends 7% smaller than in the measured structure from which it began. The calculation leaves out thermal and zero-point expansion.", "The crystal's relaxation began in space group P2_1 with 76 atoms in the primitive cell, and ended within 0.03 Å of the higher symmetry of space group P2_1/m.", "The strongest bonds, judged by their lengths, form separate C₁₇H₁₇O₃N groups, and the shortest contact between those is H–H at 2.30 Å. Between atoms other than H it is C–O at 3.14 Å.", "No moments survive from a start with parallel spins.", "The band gap is direct, at the zone-boundary point k = (0.5, 0, 0). Here k is in the reciprocal axes of the conventional cell."]}, "run_times": {"relaxation_and_ground_state": ["The learned potential PET-MAD, first guess at the structure, which DFT may not use (76 atoms): 73 s on 4 vCPUs (AMD EPYC).", "r²SCAN+rVV10 single point, 2 runs (76 atoms, 12 k-points, spin-polarised): 23 to 33 s each on 16 vCPUs (Intel Xeon).", "r²SCAN+rVV10 relaxation, 4 runs (76 atoms): from 10 s (18 k-points, 2 steps) to 68 s (12 k-points, 14 steps) on 16 vCPUs, summing to 2.9 min.", "r²SCAN+rVV10 single point with band energies, 3 runs (76 atoms, 18 k-points): from 18 s (bands at 26 k-points) to 67 s (bands at 39 k-points) on 16 vCPUs, summing to 2.3 min.", "Together these used 1.7 vCPU-hours."]}}